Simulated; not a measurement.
{"formula": "Bi2Cu2O2SeS", "space_group": "P4mm", "property": "spin–orbit splittings at the band edges", "method": {"name": "r²SCAN with spin–orbit coupling", "program": "dft", "known_error": "In our tests on 11 semiconductors with no atom heavier than tellurium, r²SCAN's split-off energies were typically 5% under the measured ones (in Carrier and Wei, arXiv:cond-mat/0403409), while its gaps are usually too narrow, and its spin splittings have had only one test against measurement (Sakano et al., arXiv:1205.3005)."}, "notes": ["The bands, and so the gap, were made self-consistent with spin–orbit coupling, with no atom moved.", "Coordinates of k are in the reciprocal axes of the conventional cell.", "The remaining notes are on the crystal's structure and ground state.", "The ground state's two gaps alone don't show whether spin–orbit coupling has inverted the bands.", "r²SCAN puts Cu's and Ag's filled d levels too high, so such a compound's gap is typically 0.6 to 1.1 eV too narrow, and can close.", "With spin–orbit coupling a gap in r²SCAN is usually too narrow, unless the bands are inverted, so it needn't be nearer the real one than the gap without."], "caution": "Some of these results are doubtful; see the notes after them.", "values": {"r²SCAN_gap_without_the_coupling_eV": 0.69, "r²SCAN_gap_with_the_coupling_eV": 0.3, "valence_top_at": "near k = (0.17, 0.17, 0)", "conduction_bottom_at": "near k = (0.01, 0, 0.5)", "valence_spin_splitting_meV": 77, "conduction_spin_splitting_meV": 6, "conduction_spin_splitting_coefficient_α_eV_Å": 0.36}, "measured": ["Measured on BiCuOS0.5Se0.5 (alloy, P4/nmm): band gap 0.89 eV (infrared diffuse reflectance)."], "structure": {"cell": {"a": 3.891, "c": 8.831}, "sites": [["Bi", "1a", 0, 0, 0], ["Bi", "1b", 0.5, 0.5, 0.2859], ["Cu", "2c", 0.5, 0, 0.6604], ["O", "2c", 0.5, 0, 0.1394], ["Se", "1a", 0, 0, 0.4735], ["S", "1b", 0.5, 0.5, 0.8097]], "relaxed_in": "r²SCAN", "starting_structure": "a calculated one from the Open Quantum Materials Database"}, "ground_state": {"method": "r²SCAN", "program": "dft", "energy_above_hull_meV_per_atom": 0, "magnetic_order": "none"}, "notes_on_the_results": {"notes": ["In so narrow a gap the coupling may have inverted the bands, which this calculation doesn't check.", "r²SCAN's gap with the coupling, 0.30 eV, is well under HSE06's with spin–orbit coupling, 0.82, which can make the spin splittings many times too large.", "Without the coupling, neither edge is a threefold level that lies clear of the other bands, so no split-off energy is given.", "Spins at the valence edge: the band's two branches lie 77 meV apart. The edge is a valley away from the k-points at which time reversal makes them meet, so it has no linear coefficient.", "Spins at the conduction edge: the band's two branches lie 6.0 meV apart. The edge lies 0.008 Å⁻¹ from Z, where time reversal makes them meet, and 1.6 meV lower than the band there. Near Z they part by 2αk, with a linear coefficient α of 0.36 eV Å across [0 0 1] and next to nothing along it. The spins circle round the point at right angles to k, in Rashba's pattern. Their component along any one axis makes up at most 50% of their squared length, with each direction of k weighted by its splitting squared. Rashba's pattern makes up 100% of the spins' squared length, with the same weights."]}, "run_times": {"this_property": ["r²SCAN+SOC single point with band energies (8 atoms, 100 k-points, with a search for the band edges over many further k-points): 21 s on 16 vCPUs (AMD EPYC)."]}}